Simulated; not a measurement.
{"formula": "YMg3Pt2", "space_group": "C2/m", "property": "plasma frequency and Fermi velocity", "method": {"name": "r²SCAN", "program": "The DFT code and BoltzTraP2 26.3.1", "known_error": "In our tests on 28 metals, its plasma frequencies missed the measured ones by 13% in the median and were mostly too high, most of all in the magnets Fe and FeSn, at 1.7 and 2.6 times the measured."}, "notes": ["BoltzTraP2 interpolated the bands from 5212 irreducible k-points. The sums over the Fermi surface are at 300 K, without spin–orbit coupling. The plasma frequency is Drude's, unscreened. All electrons are taken to have one mean free path λ, which isn't calculated. Correlations that make electrons heavier are left out."], "caution": "The crystal's structure or ground state is in some doubt; see the notes after the results.", "structure": {"cell": {"a": 16.174, "b": 4.006, "c": 8.902, "beta": 121.09}, "sites": [["Y", "4i", 0.1288, 0, 0.1504], ["Mg", "4i", 0.0269, 0, 0.6831], ["Mg", "4i", 0.3226, 0, 0.1076], ["Mg", "4i", 0.349, 0, 0.5098], ["Pt", "4i", 0.2132, 0, 0.7318], ["Pt", "4i", 0.4987, 0, 0.1526]], "relaxed_in": "r²SCAN", "starting_structure": "a calculated one from the Alexandria database"}, "values": {"plasma_frequency_eV": 3.95, "rms_fermi_velocity_1e5_m_per_s": 5.27, "resistivity_times_mean_free_path_1e-16_ohm_m2": 18.5, "lowest_plasma_frequency_eV": 2.96, "highest_plasma_frequency_eV": 4.64, "resistivity_times_mean_free_path_along_best_axis_1e-16_ohm_m2": 13.5, "resistivity_times_mean_free_path_along_worst_axis_1e-16_ohm_m2": 29.6}, "ground_state": {"method": "r²SCAN", "program": "dft", "energy_above_hull_meV_per_atom": 74, "magnetic_order": "none"}, "notes_on_the_results": {"notes": ["The plasma frequency is 4.64 eV along b, 4.05 at 15° from c and 2.96 at 15° from the normal to the bc plane, with a root mean square of 3.95. On their own k-mesh, these sums have 0.44 states per eV and atom at the Fermi level.", "The resistivity times λ is 13.5 × 10⁻¹⁶ Ω m² along b, 18.5 at 10° from the normal to the ab plane and 29.6 at 10° from a, with a harmonic mean of 18.5.", "The remaining notes are on the crystal's structure and ground state.", "Another structure of this formula, one built by analogy with a form of Tm₃YPt₂, in space group Pmc2_1, lies 72 meV per atom below the crystal."]}, "run_times": {"this_property": ["r²SCAN single point with band energies, 14 runs (12 atoms, 200 k-points): from 15 s (bands at 104 k-points) to 2.3 min (bands at 1,042 k-points) on 16 vCPUs (Intel Xeon), summing to 9.8 min.", "BoltzTraP2, band interpolation and Boltzmann transport, 4 runs (12 atoms, 7 bands): from 5 s (104 irreducible k-points) to 17 s (1,796 irreducible k-points) on 4 vCPUs (Intel Xeon), summing to 35 s.", "BoltzTraP2, band interpolation and Boltzmann transport (12 atoms, 7 bands, 5,212 irreducible k-points): 63 s on 32 vCPUs (AMD EPYC).", "Together these used 3.2 vCPU-hours."]}}